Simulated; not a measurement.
{"formula": "Sr3ZnTc2O9", "space_group": "P-3m1", "property": "Bader charges", "method": {"name": "r²SCAN, with Bader's analysis of the density", "program": "our DFT code", "known_error": "In our tests on over 100 crystals, our DFT code's and VASP's mean charges of an element differed by 0.01 e in the median, and by about 0.3 e at most, in perchlorates, where our DFT code's match a calculation with all the electrons."}, "notes": ["Sites are numbered by element in the order of the structure's list, and are given only where an element's atoms differ by 0.05 e or more.", "A range is over the atoms of one site, which the magnetic order or its distortion makes unlike.", "A Bader charge is not an oxidation state: in a salt it's usually smaller, and in an alloy it also counts how the atoms share the space.", "Our own script averages the atoms' charges, and gives any maximum of the density on a bond between two like atoms of a non-metal or metalloid to those atoms.", "The remaining notes are on the crystal's structure and ground state.", "r²SCAN can choose the wrong magnetic order, or give one to a crystal that really has none."], "caution": "The crystal's structure or ground state is in some doubt; see the notes after the results.", "values": {"mean_charges_e": {"Sr": 1.65, "Zn": 1.43, "Tc": 2.31, "O": -1.22}, "charges_of_unlike_sites_e": {"O1": {"from": -1.24, "to": -1.17}, "O2": {"from": -1.24, "to": -1.19}}, "mean_basin_volumes_Å3": {"Sr": 16.0, "Zn": 7.9, "Tc": 9.3, "O": 12.3}}, "structure": {"cell": {"a": 5.583, "c": 6.859}, "sites": [["Sr", "1a", 0, 0, 0], ["Sr", "2d", "1/3", "2/3", 0.3446], ["Zn", "1b", 0, 0, 0.5], ["Tc", "2d", "1/3", "2/3", 0.8324], ["O", "3e", 0.5, 0, 0], ["O", "6i", 0.1715, 0.8285, 0.6749]], "relaxed_in": "r²SCAN", "starting_structure": "a calculated one from the Alexandria database"}, "ground_state": {"method": "r²SCAN", "program": "our DFT code", "energy_above_hull_meV_per_atom": 3, "magnetic_order": "antiferromagnetic", "kind_of_order_is_decided_in_this_method": false}, "notes_on_the_results": {"notes": ["The remaining notes are on the crystal's structure and ground state.", "The magnetic order is in doubt, since the runs that ranked the orders may have filled the orbitals differently.", "In its magnetic order, a distortion strains the crystal by up to 1.8% and shifts atoms by up to 0.03 Å, which is averaged out in the structure that is given.", "Without a U, the gap in r²SCAN of a compound with moments on an open d shell can be several times too narrow."]}, "run_times": {"this_property": ["Our DFT code, r²SCAN single point with Bader charges (30 atoms, 120 k-points, spin-polarised): 64 s on 16 vCPUs (Intel Xeon)."]}}